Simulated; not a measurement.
{"formula": "VP3O9", "space_group": "P2_12_12_1", "property": "relaxed structure and formation energy", "method": {"name": "r²SCAN+U (U = 1 eV on V)", "program": "dft", "known_error": "On oxides and halides with a U in our tests, it missed measured formation enthalpies by 0.03 eV per atom and volumes by 1% on average. Its competing phases and elements may have used any of our builds. Put on one zero, their energies agreed within 0.13 meV per atom in nine of ten, but about one magnetic run in fifty ended in another state."}, "notes": ["A learned potential took the relaxation's first steps, and DFT finished it. No distortion of lower symmetry was looked for, except any that an order of spins or orbitals brings, so the crystal may be unstable against one.", "The hull is built from a list of measured and predicted phases of these elements, in the same method. Most of those were relaxed by a learned potential and then loosely by DFT, which in a few left the potential's cell as it was.", "The energies of the metals with a U, and of O₂, F₂ and Cl₂, each have a shift that is fitted to measured formation enthalpies.", "A label such as P1 counts that element's sites, in the structure's order.", "The formation energy is relative to V's fitted energy, black P (measured enthalpies usually start from red P or else from white P, which lies higher) and O₂'s fitted energy.", "In our tests on oxides, the gap in r²SCAN with a U missed measured ones by 0.5 eV on average, and was about as often too wide as too narrow.", "r²SCAN+U can choose the wrong magnetic order, or give one to a crystal that really has none."], "caution": "Some of these results are doubtful; see the notes after them.", "structure": {"cell": {"a": 8.438, "b": 8.48, "c": 8.566}, "sites": [["V", "4a", 0.1315, 0.1421, 0.1499], ["P", "4a", 0.0325, 0.6793, 0.6896], ["P", "4a", 0.1832, 0.5121, 0.1899], ["P", "4a", 0.2013, 0.1945, 0.5504], ["O", "4a", 0.0422, 0.2244, 0.6461], ["O", "4a", 0.0947, 0.1232, 0.9164], ["O", "4a", 0.1021, 0.3725, 0.1193], ["O", "4a", 0.1012, 0.5922, 0.3227], ["O", "4a", 0.135, 0.8119, 0.6366], ["O", "4a", 0.1429, 0.5346, 0.7444], ["O", "4a", 0.1544, 0.1635, 0.3864], ["O", "4a", 0.1927, 0.917, 0.1347], ["O", "4a", 0.2185, 0.6348, 0.054]], "relaxed_in": "r²SCAN+U (U = 1 eV on V)", "before_relaxation": {"source": "a calculated one from the Materials Project", "space_group": "P2_12_12_1", "cell": {"a": 8.556, "b": 8.598, "c": 8.715}, "sites": [["V", "4a", 0.1295, 0.144, 0.1558], ["P", "4a", 0.0334, 0.6774, 0.6867], ["P", "4a", 0.1862, 0.5156, 0.1895], ["P", "4a", 0.2018, 0.1908, 0.5543], ["O", "4a", 0.0452, 0.2197, 0.6518], ["O", "4a", 0.0902, 0.1265, 0.9234], ["O", "4a", 0.1038, 0.3757, 0.1248], ["O", "4a", 0.1048, 0.5992, 0.3188], ["O", "4a", 0.1381, 0.8093, 0.6412], ["O", "4a", 0.1399, 0.5306, 0.7415], ["O", "4a", 0.1535, 0.1582, 0.3927], ["O", "4a", 0.1908, 0.9183, 0.1371], ["O", "4a", 0.2214, 0.6373, 0.0538]]}}, "values": {"formation_energy_eV_per_atom": -2.462, "energy_above_hull_meV_per_atom": 9, "band_gap_eV": 1.7, "gap_is_direct": false, "least_direct_gap_eV": 1.71, "density_g_per_cm3": 3.12, "volume_Å3_per_atom": 11.79, "magnetic_order": "ferromagnetic", "kind_of_order_is_decided_in_this_method": false, "net_moment_μB_per_formula_unit": 2.0, "dimensions_of_bonding": 3, "is_polar": false, "nearest_neighbours_Å": {"P–O": 1.48, "V–O": 1.98}, "neighbours": {"V": "6 O at 1.98 to 2.04 Å [VO₆ octahedron, angles 84 to 97°]", "P1, P2 and P3": "4 O at 1.48 to 1.61 Å", "O1, O6 and O9": "2 P at 1.59 to 1.61 Å (130 to 139° apart)", "O2, O3, O4, O5, O7 and O8": "1 P at 1.48 to 1.50 Å and 1 V at 1.98 to 2.04 Å (P–O–V 129 to 169°)"}, "lowest_mixture_of_other_formulas": [{"formula": "V2P5O16", "space_group": "P2/c", "share_of_atoms": 0.885, "formation_energy_eV_per_atom": -2.464, "structure_is_from": "the Materials Project"}, {"formula": "P2O5", "space_group": "Pnma", "share_of_atoms": 0.108, "formation_energy_eV_per_atom": -2.224, "structure_is_from": "the Materials Project"}, {"formula": "P", "share_of_atoms": 0.008}], "energy_above_that_mixture_meV_per_atom": -43}, "measured": ["Measured on VP3O9 (Cc): volume 12.14 Å³/atom (diffraction)."], "notes_on_the_results": {"notes": ["The lowest orders that were compared lie within 1 meV per magnetic atom of each other, so in this method the crystal would order only below about 10 K, if at all, unless other pairs of spins couple more strongly.", "Through its 6 O, V shares corners with 6 P. Through its 4 O, each P shares corners with 2 V and 2 P (P–O–P 130 to 139°).", "The crystal lies 9 meV per atom above another structure of this formula, a measured one (COD 1530419) in space group Cc. That structure has a formation energy of −2.471 eV per atom and 12.3 Å³ per atom, and is listed with 78 atoms in its primitive cell. On its own mesh of k-points, that structure's gap is 1.6 eV in r²SCAN+U (a full calculation may find another magnetic order, and a gap that differs by about 1 eV).", "The magnetic order is undecided, since the lowest states are too close to rank with confidence.", "The gap depends on the order: in r²SCAN+U and on the same k-points, another state, with opposed spins and no net moment, has a gap that is 0.09 eV wider.", "Occupations of the d shells' natural orbitals, out of 1 for each spin, with U = 1 eV on V: V, majority 0.99 × 2, 0.22, 0.19, 0.12 and minority 0.19, 0.18, 0.09, 0.07, 0.06.", "The electrons with a U may settle in several states, and this is the lowest that a search found in this cell.", "The band gap is indirect, from a point near k = (0, 0, 0.33) to Γ. At their nearest, the two edges' k-points lie 0.24 Å⁻¹ apart. Both edges of the gap belong to the majority spin. The least direct gap within one spin lies at a point near k = (0, 0, 0.17). Here k is in the reciprocal axes of the conventional cell."]}, "run_times": {"relaxation_and_ground_state": ["The learned potential PET-OMat, first guess at the structure, which DFT may not use (52 atoms): 12 s on 4 vCPUs (AMD EPYC).", "r²SCAN+U single point, 18 runs: from 14 s (52 atoms, 3×3×3 k-mesh, light settings) to 3.0 min (52 atoms, 72 k-points, spin-polarised) on 16 vCPUs, summing to 15 min.", "r²SCAN+U search for the lowest filling of the orbitals, 2 runs (52 atoms, 4 k-points, spin-polarised, light settings): 44 s to 4.0 min each on 4 vCPUs (AMD EPYC).", "r²SCAN+U relaxation (52 atoms, 3×3×3 k-mesh, spin-polarised, 6 steps): 3.8 min on 16 vCPUs (Intel Xeon).", "r²SCAN+U single point with band energies, 2 runs (52 atoms, 72 k-points, spin-polarised): 1.9 min (bands at 11 k-points) and 4.2 min (bands at 43 k-points) on 16 vCPUs (Intel Xeon).", "Together these used 7.0 vCPU-hours."]}}